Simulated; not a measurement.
{"formula": "Pu3TeCl7", "space_group": "P3m1", "property": "relaxed structure and formation energy", "method": {"name": "r²SCAN+rVV10", "program": "dft", "known_error": "On compounds of Pa to Cm in our tests, with or without rVV10, it missed over 50 measured formation enthalpies by 0.07 to 0.08 eV per atom and 147 volumes by 2.2% on average."}, "notes": ["A learned potential took the relaxation's first steps, and DFT finished it. No distortion of lower symmetry was looked for, except any that an order of spins or orbitals brings, so the crystal may be unstable against one.", "The values with spin–orbit coupling rest on a further run, with no atom moved and the spins started along c. All the others leave it out. With Pa to Cm we haven't tested the coupling's effect on the formation energy against measurement, and it can differ much between functionals and between programs.", "The hull is built from a list of measured and predicted phases of these elements, in the same method. Most of those were relaxed by a learned potential and then loosely by DFT, which in a few left the potential's cell as it was.", "In our tests the cohesive energies of Th to Cm missed by up to 1 eV per atom.", "The density takes Pu's mass number as 244.", "A label such as Cl1 counts that element's sites, in the structure's order.", "Our list of phases has no other structure of this formula, so none was compared.", "A partly filled 5f shell has several states in r²SCAN, and a calculation can end in one that is up to 0.1 eV per atom above the lowest, with another gap and another ranking of the magnetic orders.", "The moments on plutonium are the spins alone, without the orbital moment, which opposes the spin and is usually as large or larger. The real moments on plutonium, and their order, may be quite different, or they may vanish. With five 5f electrons plutonium's real moment is about 1 μB at most, and with six it is zero, so a larger spin here doesn't mean a larger real moment.", "Plutonium has no stable isotope, so this crystal is radioactive.", "With spin–orbit coupling a gap in r²SCAN+rVV10 is usually too narrow, so it needn't be nearer the real one than the gap without.", "r²SCAN+rVV10 can choose the wrong magnetic order, or give one to a crystal that really has none."], "caution": "Some of these results are doubtful; see the notes after them.", "values": {"formation_energy_eV_per_atom": -2.215, "energy_above_hull_meV_per_atom": 133, "cohesive_energy_eV_per_atom": 4.29, "band_gap_eV": 0.94, "gap_is_direct": false, "least_direct_gap_eV": 0.95, "density_g_per_cm3": 4.85, "volume_Å3_per_atom": 34.52, "magnetic_order": "ferromagnetic", "kind_of_order_is_decided_in_this_method": false, "net_moment_μB_per_formula_unit": 15.0, "formation_energy_with_spin_orbit_eV_per_atom": -2.185, "band_gap_with_spin_orbit_eV": 0.76, "dimensions_of_bonding": 2, "is_polar": true, "nearest_neighbours_Å": {"Pu–Cl": 2.72, "Pu–Te": 3.04}, "neighbours": {"Pu": "5 Cl (2 at 2.72, 2 at 2.73 and 1 at 2.87 Å) and 1 Te at 3.04 Å [PuCl₅Te octahedron, angles 81 to 98°]", "Te": "3 Pu at 3.04 Å", "Cl1": "3 Pu at 2.87 Å", "Cl2": "2 Pu at 2.73 Å (102° apart)", "Cl3": "2 Pu at 2.72 Å (100° apart)"}, "lowest_mixture_of_other_formulas": [{"formula": "PuCl3", "space_group": "P6_3/m", "share_of_atoms": 0.727, "formation_energy_eV_per_atom": -2.514, "structure_is_from": "the Materials Project"}, {"formula": "PuTeCl", "space_group": "P4/nmm", "share_of_atoms": 0.273, "formation_energy_eV_per_atom": -1.905, "structure_is_by_analogy": true}], "energy_above_that_mixture_meV_per_atom": 133}, "structure": {"cell": {"a": 8.429, "c": 6.17}, "sites": [["Pu", "3d", 0.1654, 0.8346, 0], ["Te", "1a", 0, 0, 0.3005], ["Cl", "1b", "1/3", "2/3", 0.757], ["Cl", "3d", 0.4829, 0.5171, 0.2297], ["Cl", "3d", 0.8397, 0.1603, 0.7846]], "relaxed_in": "r²SCAN+rVV10", "before_relaxation": {"source": "a calculated one from the Alexandria database", "space_group": "P3m1", "cell": {"a": 8.438, "c": 6.959}, "sites": [["Pu", "3d", 0.166, 0.834, 0], ["Te", "1a", 0, 0, 0.268], ["Cl", "1b", "1/3", "2/3", 0.7848], ["Cl", "3d", 0.4858, 0.5142, 0.1979], ["Cl", "3d", 0.8463, 0.1537, 0.8015]]}}, "notes_on_the_results": {"notes": ["Through its 1 Te and 5 Cl, Pu shares edges with 4 Pu.", "The strongest bonds, judged by their lengths, form layers, and the shortest contact between those is Te–Cl at 3.79 Å.", "The formation energy is relative to distorted δ-Pu (not its usual form, antiferromagnetic in r²SCAN+rVV10, unlike the real metal), trigonal Te and Cl₂ molecules.", "The magnetic order is undecided, since the lowest states are too close to rank with confidence.", "The band gap is indirect, from A to H. Both edges of the gap belong to the majority spin. The least direct gap within one spin lies at H. r²SCAN puts the filled 5f levels of plutonium too high and the empty ones too low, so the real gap may be much wider than r²SCAN's, as it was by 1.5 to 2 eV in our tests of three dioxides."]}, "run_times": {"relaxation_and_ground_state": ["The learned potential PET-OMat, first guess at the structure, which DFT may not use (11 atoms): 11 s on 4 vCPUs (AMD EPYC).", "r²SCAN+rVV10 single point, 5 runs (11 atoms, spin-polarised): from 1.9 min (60 k-points, light settings) to 3.5 min (36 k-points) on 4 vCPUs (Intel Xeon), summing to 12 min.", "r²SCAN+rVV10 single point, 12 runs (spin-polarised): from 35 s (22 atoms, 36 k-points, light settings) to 6.7 min (22 atoms, 40 k-points, light settings) on 16 vCPUs (Intel Xeon), summing to 25 min.", "r²SCAN+rVV10 relaxation, 4 runs (spin-polarised): from 2.1 min (11 atoms, 60 k-points, 2 steps) to 6.7 min (11 atoms, 60 k-points, 13 steps) on 16 vCPUs (Intel Xeon), summing to 18 min.", "r²SCAN+rVV10 single point with band energies, 3 runs (11 atoms, spin-polarised): from 86 s (36 k-points, bands at 13 k-points) to 3.4 min (150 k-points, bands at 24 k-points) on 16 vCPUs (Intel Xeon), summing to 7.5 min.", "r²SCAN+rVV10+SOC single point with band energies, 2 runs (11 atoms, 36 k-points): 5.1 min (bands at 13 k-points) and 11 min (with a search for the band edges over many further k-points) on 16 vCPUs (Intel Xeon).", "Together these used 19 vCPU-hours."]}}